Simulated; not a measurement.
{"formula": "ZrNiAuIn", "space_group": "F-43m", "property": "orbital make-up of the electronic states", "method": {"name": "r²SCAN, with Löwdin's projections of the states", "program": "our DFT code", "known_error": "In our tests on 61 crystals, our DFT code and VASP agreed within 0.05 eV on a centre and 1 point on a share nine times in ten, but another choice of orbitals often changes a share by 10 to 60% of itself, and typically moves a centre by 0.1 eV, or by 0.3 for an early metal's d and 0.7 for a metal's p."}, "notes": ["Our DFT code projects the states on free atoms' orbitals, made orthogonal by Löwdin's method, and our own script averages over energy, so counts and shares are approximate.", "A shell's centre is the mean energy of the middle 80% of its filled states, over all its element's atoms, and its marks are the means around their 10% and 90% points. Its count includes its share of the bonds, so a formally empty shell has one too.", "Energies are from the Fermi level, and states are counted down to −12 eV, or −17 for Zr 4d, In 5s and In 5p. A shell may have gaps between its marks, so its centre is a mean and needn't be a level. Weight in a distant band can pull a mark far out, and the centre too.", "Densities of states are of both spins, and are converged to about 5%, except beside narrow peaks and in dips. Those at the Fermi level are averaged over about 0.1 eV, so beside a steep edge they take in its tail.", "The rest of the states lies in shells that aren't named, such as most elements' outer s, or in no orbital, as between the atoms. Most metals' empty p shells aren't projected on, so their neighbours' counts and shares take in part of that weight.", "These states are calculated without spin–orbit coupling, which would split Au 5d and In 5p."], "structure": {"cell": {"a": 6.545}, "sites": [["Zr", "4a", 0, 0, 0], ["Ni", "4c", 0.25, 0.25, 0.25], ["Au", "4d", 0.75, 0.75, 0.75], ["In", "4b", 0.5, 0.5, 0.5]], "relaxed_in": "r²SCAN", "starting_structure": "a calculated one from the Alexandria database"}, "values": {"filled_shells": {"Zr 4d": {"electrons_per_atom": 3.2, "centre_eV": -2.65, "lower_mark_eV": -6.3, "upper_mark_eV": -0.3}, "Ni 3d": {"electrons_per_atom": 8.9, "centre_eV": -1.5, "lower_mark_eV": -2.4, "upper_mark_eV": -0.7}, "Au 5d": {"electrons_per_atom": 9.5, "centre_eV": -5.6, "lower_mark_eV": -6.4, "upper_mark_eV": -4.1}, "In 5s": {"electrons_per_atom": 1.2, "centre_eV": -6.71, "lower_mark_eV": -8.7, "upper_mark_eV": -2.7}, "In 5p": {"electrons_per_atom": 2.6, "centre_eV": -3.43, "lower_mark_eV": -6.5, "upper_mark_eV": -0.7}}, "states_at_the_fermi_level_per_eV_per_atom": 0.48, "mean_states_per_eV_per_atom_in_ranges_from_the_fermi_level": {"−1.5 to 0 eV": 1.02, "−0.3 to 0 eV": 0.69, "0 to 0.3 eV": 0.36, "0 to 1.5 eV": 0.38}, "shares_at_the_fermi_level_percent": {"Zr 4d": 39, "Ni 3d": 31, "In 5p": 15, "Au 5d": 6, "In 5s": 1, "the rest": 8}, "states_at_the_fermi_level_per_eV_per_atom_of_its_element": {"Zr 4d": 0.74, "Ni 3d": 0.6, "Au 5d": 0.12, "In 5s": 0.02, "In 5p": 0.29}}, "ground_state": {"method": "r²SCAN", "program": "our DFT code", "energy_above_hull_meV_per_atom": 102, "magnetic_order": "none"}, "notes_on_the_results": {"notes": ["Within 1.5 eV of the Fermi level the density of states, per eV and atom and averaged over about 0.1 eV, is highest (4.61) at the lower end of that range. Within 1.5 eV of the Fermi level it is lowest (0.26) at +0.50 eV."]}, "run_times": {"this_property": ["Our DFT code, r²SCAN single point with density of states (4 atoms, 9×9×9 k-mesh, 17×17×17 k-mesh for the density of states): 18 s on 4 vCPUs (AMD EPYC)."]}}